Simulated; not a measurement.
{"material": "amorphous In₄₅Sn₃₇Ga₁₈ oxide", "family": "amorphous oxide semiconductors", "design": {"base": "In", "second": "Sn", "second_percent": 37, "third": "Ga", "third_percent": 18, "fourth": null, "fourth_percent": 0}, "nominal_atomic_percent": {"Ga": 6.7, "In": 16.76, "O": 62.76, "Sn": 13.78}, "method": "One cell of this glass, which learned potentials quenched from the melt and DFT then relaxed. One cell's values scatter about the glass's. Springs kept the hot anions from pairing. So fast a quench leaves more disorder than a real glass has, and the composition may really crystallise or unmix. VASP then calculated the cells in r²SCAN+rVV10 at one k-point, without spin. A cell counts as relaxed if no force is over 0.15 eV/Å. A learned potential proposes how the ions follow a strain or a field, and directions in which it slides are pinned. That can leave one cell's modulus a fifth too high. The moduli are Voigt's averages, an upper bound. Neighbours are counted within 1.32 times the cation's usual distance to its three nearest anions, and their means are over the cations. The mean bond length averages each kind of bond's median. The formation energy is from the elements' crystals and molecules, whose runs had their own cutoff and k-meshes, with no correction. The electrons' responses are plain r²SCAN's. ε∞ is from our DFT code, by perturbation theory on a 3×3×3 mesh, with the cells as VASP had relaxed them. The ions' part of κ is VASP's, with Born charges from a finite field at one k-point. The spectrum is VASP's, of independent electrons on a 3×3×3 mesh, with the empty bands raised by HSE06's shift. Tauc's line is fitted where α is 30,000 to 200,000 per cm, and no gap is given where it ends well below the cells' lowest transitions. The index is at 633 nm, from our DFT code's ε∞, with that spectrum's dispersion.", "check_against_measurements": {"summary": "Against measurements on dense films and bulk glasses of oxides and oxynitrides, this method's mean error, and its root-mean-square error in a change, were: density 1% low and 5% (45 cases); Young's modulus 18% low and 21% (29 cases); index 1% high and 3% (34 cases); dielectric constant κ 3% low and 37% (76 cases); Tauc gap 13% low and 23% (31 cases, and 1 with no value). Over amorphous materials of all sorts, they were 1% high and 2% for 50 bond lengths, and 1% high and 13% for 53 coordination numbers. No formation energy or thermal conductivity was compared. Those cases had ε∞ from VASP's finite field at one k-point, so the index and κ with our DFT code's ε∞ haven't been compared with measurements.", "properties": {"density": {"bar": "met", "least_change_taken_as_resolved": "12%"}, "Young's modulus": {"bar": "missed, with an error in a change of 21% (23% among films), against a bar of 11% and 64% for predicting no change", "least_change_taken_as_resolved": "26%"}, "refractive index": {"bar": "missed, with an error in a change of 4.1% among films, against a bar of 3.5% and 19% for predicting no change", "least_change_taken_as_resolved": "7%"}, "dielectric constant κ": {"bar": "missed, with an error in a change of 37% (45% among films), against a bar of 15% and 90% for predicting no change", "least_change_taken_as_resolved": "57%"}, "mean bond length": {"bar": "missed, with an error in a change of 2.7% among films, against a bar of 2% and 22% for predicting no change", "least_change_taken_as_resolved": "4%"}, "mean coordination number": {"bar": "missed, with an error in a change of 13% (15% among films), against a bar of 10% and 69% for predicting no change", "least_change_taken_as_resolved": "17%"}}}, "atoms_in_the_cell": {"Ga": 7, "In": 17, "O": 64, "Sn": 14}, "density_g_per_cm3": 6.507, "youngs_modulus_gpa": 119.784, "mean_coordination": 5.447, "mean_bond_length_angstrom": 2.07, "formation_energy_ev_per_atom": -1.802, "static_dielectric_constant": 14.26, "refractive_index": 2.138, "bulk_modulus_gpa": 121.354, "shear_modulus_gpa": 44.846, "electronic_dielectric_constant": 4.314, "hse06_gap_between_levels_at_gamma_ev": 2.219, "failures": [], "structure_from_the_learned_potential": {"cubic_cell_side_angstrom": 10.958, "positions_angstrom": {"Ga": [[0.058, 10.601, 0.537], [2.309, 10.106, 2.389], [8.511, 10.397, 4.713], [0.415, 4.919, 3.25], [3.553, 5.464, 10.742], [10.515, 1.583, 2.819], [1.348, 3.322, 0.672]], "In": [[3.381, 3.795, 8.308], [9.221, 10.392, 7.953], [6.992, 1.933, 3.872], [5.102, 10.277, 3.661], [3.221, 2.428, 3.344], [3.456, 5.252, 5.402], [5.852, 10.742, 9.403], [8.688, 4.511, 4.658], [9.378, 7.231, 6.594], [6.5, 7.716, 8.86], [8.088, 10.12, 1.33], [9.812, 7.798, 9.805], [10.305, 4.085, 8.738], [8.31, 1.959, 10.813], [6.37, 5.027, 7.226], [2.847, 9.45, 10.103], [4.692, 2.099, 0.407]], "O": [[7.995, 8.588, 5.405], [2.975, 5.75, 8.957], [0.159, 3.323, 2.156], [9.599, 9.642, 10.807], [10.268, 9.773, 4.938], [7.431, 5.492, 1.052], [1.836, 5.113, 0.599], [5.257, 5.563, 4.418], [10.091, 8.582, 7.91], [0.952, 7.583, 9.802], [3.445, 0.388, 3.089], [2.779, 7.064, 6.215], [9.022, 1.226, 3.884], [4.928, 10.194, 7.501], [8.252, 6.562, 9.195], [0.086, 7.035, 5.472], [7.811, 5.944, 5.95], [7.94, 3.923, 8.168], [0.367, 0.014, 7.249], [7.162, 10.535, 3.268], [1.136, 10.917, 10.004], [1.979, 4.557, 6.834], [10.727, 5.948, 7.974], [0.767, 0.303, 2.116], [2.938, 1.731, 8.039], [5.524, 0.928, 5.0], [4.07, 0.29, 10.394], [5.08, 8.695, 10.064], [2.752, 2.385, 1.334], [5.816, 1.624, 7.985], [5.191, 2.934, 2.577], [6.571, 3.108, 10.838], [4.686, 4.088, 6.742], [6.807, 0.464, 0.265], [4.808, 5.835, 1.292], [1.511, 9.157, 0.956], [4.913, 8.604, 4.847], [5.631, 7.238, 6.95], [7.475, 9.54, 8.808], [4.229, 9.163, 2.092], [10.652, 4.099, 4.827], [9.231, 3.885, 10.478], [3.112, 2.292, 5.467], [7.425, 3.113, 5.672], [8.196, 0.328, 6.361], [1.607, 9.267, 3.92], [7.158, 8.221, 0.911], [8.856, 1.334, 8.827], [3.939, 3.712, 10.271], [6.953, 6.788, 3.154], [0.86, 2.929, 9.868], [2.971, 10.46, 5.917], [3.217, 7.36, 0.204], [7.629, 3.754, 3.071], [0.78, 1.5, 4.486], [2.151, 4.252, 4.001], [1.106, 6.695, 2.773], [2.62, 8.642, 8.184], [9.543, 0.949, 1.161], [0.049, 2.65, 7.35], [9.422, 8.654, 2.598], [5.834, 5.657, 9.251], [9.641, 5.902, 3.306], [10.139, 6.729, 0.626]], "Sn": [[1.233, 7.047, 0.777], [8.568, 6.92, 1.894], [7.657, 2.032, 7.318], [1.181, 3.121, 5.693], [1.626, 6.809, 7.963], [10.912, 8.069, 3.836], [7.446, 4.815, 10.14], [6.049, 4.884, 2.565], [4.298, 1.015, 6.621], [6.459, 7.329, 5.014], [3.916, 8.698, 6.633], [5.122, 7.848, 0.964], [1.068, 1.332, 8.598], [1.054, 10.666, 5.37]]}}, "structure_relaxed_by_dft": {"cubic_cell_side_angstrom": 10.937, "positions_angstrom": {"Ga": [[0.063, 10.56, 0.549], [2.327, 10.067, 2.387], [8.492, 10.384, 4.709], [0.418, 4.914, 3.233], [3.563, 5.456, 10.704], [10.497, 1.581, 2.817], [1.347, 3.314, 0.666]], "In": [[3.361, 3.782, 8.289], [9.215, 10.371, 7.967], [6.971, 1.937, 3.854], [5.1, 10.259, 3.656], [3.214, 2.423, 3.343], [3.451, 5.238, 5.379], [5.837, 10.719, 9.392], [8.668, 4.506, 4.654], [9.356, 7.212, 6.588], [6.481, 7.701, 8.844], [8.076, 10.101, 1.322], [9.791, 7.771, 9.78], [10.27, 4.069, 8.72], [8.291, 1.963, 10.81], [6.341, 5.019, 7.216], [2.832, 9.429, 10.07], [4.678, 2.09, 0.411]], "O": [[7.981, 8.57, 5.392], [2.976, 5.747, 8.917], [0.143, 3.324, 2.143], [9.573, 9.624, 10.759], [10.251, 9.753, 4.918], [7.41, 5.498, 1.047], [1.836, 5.104, 0.587], [5.263, 5.543, 4.412], [10.092, 8.565, 7.89], [0.947, 7.546, 9.77], [3.458, 0.395, 3.077], [2.783, 7.046, 6.185], [9.0, 1.238, 3.887], [4.925, 10.173, 7.49], [8.23, 6.543, 9.155], [0.11, 7.032, 5.487], [7.793, 5.933, 5.945], [7.916, 3.915, 8.153], [0.37, 0.009, 7.226], [7.153, 10.513, 3.258], [1.13, 10.891, 9.982], [1.96, 4.555, 6.82], [10.688, 5.927, 7.951], [0.781, 0.295, 2.128], [2.924, 1.716, 8.025], [5.524, 0.926, 5.005], [4.052, 0.279, 10.393], [5.069, 8.684, 10.041], [2.747, 2.371, 1.334], [5.805, 1.631, 7.981], [5.189, 2.926, 2.585], [6.552, 3.114, 10.846], [4.669, 4.067, 6.72], [6.787, 0.465, 0.271], [4.789, 5.823, 1.301], [1.493, 9.126, 0.953], [4.91, 8.59, 4.837], [5.614, 7.22, 6.94], [7.46, 9.52, 8.786], [4.213, 9.126, 2.105], [10.626, 4.091, 4.811], [9.213, 3.883, 10.47], [3.096, 2.284, 5.463], [7.404, 3.108, 5.658], [8.191, 0.326, 6.367], [1.623, 9.227, 3.921], [7.138, 8.214, 0.898], [8.853, 1.343, 8.826], [3.93, 3.691, 10.247], [6.932, 6.796, 3.142], [0.857, 2.921, 9.839], [2.973, 10.44, 5.9], [3.212, 7.351, 0.196], [7.633, 3.755, 3.05], [0.775, 1.497, 4.477], [2.149, 4.246, 3.983], [1.115, 6.678, 2.764], [2.602, 8.628, 8.156], [9.528, 0.94, 1.167], [0.028, 2.638, 7.325], [9.42, 8.656, 2.571], [5.8, 5.649, 9.255], [9.619, 5.927, 3.322], [10.116, 6.706, 0.628]], "Sn": [[1.232, 7.028, 0.767], [8.549, 6.922, 1.891], [7.646, 2.028, 7.305], [1.169, 3.114, 5.683], [1.612, 6.787, 7.919], [10.895, 8.043, 3.833], [7.426, 4.806, 10.123], [6.042, 4.874, 2.558], [4.291, 1.018, 6.612], [6.448, 7.314, 5.007], [3.905, 8.682, 6.616], [5.11, 7.832, 0.959], [1.054, 1.324, 8.578], [1.058, 10.641, 5.347]]}}, "run_times": ["r²SCAN response to a field in our DFT code, 4 runs (102 atoms): 28 to 31 s each on one H100."]}